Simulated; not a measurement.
{"formula": "Li3HTe", "space_group": "Pm-3m", "property": "Bader charges", "method": {"name": "r²SCAN, with Bader's analysis of the density", "program": "our DFT code", "known_error": "In our tests on over 100 crystals, our DFT code's and VASP's mean charges of an element differed by 0.01 e in the median, and by about 0.3 e at most, in perchlorates, where our DFT code's match a calculation with all the electrons."}, "notes": ["A Bader charge is not an oxidation state: in a salt it's usually smaller, and in an alloy it also counts how the atoms share the space.", "Our own script averages the atoms' charges, and gives any maximum of the density on a bond between two like atoms of a non-metal or metalloid to those atoms.", "The values leave out spin–orbit coupling.", "The remaining notes are on the crystal's structure and ground state.", "The gap in r²SCAN is typically 20 to 30% too narrow, by our tests."], "values": {"mean_charges_e": {"Li": 0.88, "H": -0.91, "Te": -1.74}, "mean_basin_volumes_Å3": {"Li": 3.8, "H": 14.4, "Te": 48.2}}, "structure": {"cell": {"a": 4.196}, "sites": [["Li", "3c", 0, 0.5, 0.5], ["H", "1b", 0.5, 0.5, 0.5], ["Te", "1a", 0, 0, 0]], "relaxed_in": "r²SCAN", "starting_structure": "a calculated one from the Alexandria database"}, "ground_state": {"method": "r²SCAN", "program": "our DFT code", "energy_above_hull_meV_per_atom": 29, "magnetic_order": "none"}, "run_times": {"this_property": ["Our DFT code, r²SCAN single point with Bader charges (5 atoms, 500 k-points): 2 s on 4 vCPUs (Intel Xeon)."]}}